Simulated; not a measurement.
{"formula": "OsAl2", "space_group": "I4/mmm", "property": "relaxed structure and ground state", "method": {"name": "vdW-DF3-opt2", "program": "VASP 6.6.1", "in_general": "The crystal is relaxed with density functional theory in VASP, a plane-wave PAW code, using vdW-DF3-opt2, a nonlocal van der Waals functional, with spin. DFT starts from a learned potential's guess (PET-MAD or PET-OMat) where that lies near the starting structure, and from the starting structure too where the guess goes far. A few collinear magnetic orders are tried wherever a moment survives, and the relaxation keeps the starting symmetry unless such an order lowers it. All this is at 0 K, for perfectly ordered crystals, without zero-point energy, spin–orbit coupling or a Hubbard U. VASP gives the energies, forces and stresses, and our own optimiser moves the atoms and the cell, with the stress corrected for the finite cutoff."}, "structure": {"cell": {"a": 3.171, "c": 8.3}, "sites": [["Os", "2a", 0, 0, 0], ["Al", "4e", 0, 0, 0.3383]], "relaxed_in": "vdW-DF3-opt2", "starting_structure": "a calculated one from the Materials Project", "before_relaxation": {"space_group": "I4/mmm", "cell": {"a": 3.155, "c": 8.303}, "sites": [["Os", "2a", 0, 0, 0], ["Al", "4e", 0, 0, 0.3387]]}}, "values": {"volume_Å3_per_atom": 13.91, "density_g_per_cm3": 9.72, "formation_energy_eV_per_atom": -0.544, "band_gap_eV": 0.28, "least_direct_gap_eV": 1.2, "magnetic_order": "none"}, "notes_on_the_results": {"notes": ["Relaxed OsAl₂: space group I4/mmm, 3 atoms in the primitive cell, 13.91 Å³ per atom, 9.72 g/cm³", "Neighbours: Os has 10 Al (8 at 2.61 and 2 at 2.81 Å) and 4 Os at 3.17 Å. Al has 5 Os (4 at 2.61 and 1 at 2.81 Å) and 5 Al at 2.68 Å.", "Formation energy: −0.544 eV per atom, from hcp Os (space group P6_3/mmc) and fcc Al (space group Fm-3m).", "Magnetism: no moments survive from a start with parallel spins.", "Band gap (vdW-DF3-opt2): 0.28 eV, indirect, from a point near k = (0.22, 0.22, 0) to a point near k = (0.32, 0.32, 1). The least direct gap is 1.20 eV, at a point near k = (0.5, 0.36, 0.48). Here k is in the reciprocal axes of the conventional cell."]}, "run_times": {"this_calculation": ["VASP, vdW-DF3-opt2 single point, 2 runs (3 atoms): 13 s (128 k-points, spin-polarised, light settings) and 16 s (512 k-points) on 16 vCPUs (AMD EPYC).", "The learned potential PET-OMat, finite-difference Hessian to precondition DFT's relaxation, 2 runs (3 atoms): 9 to 11 s each on 4 vCPUs (AMD EPYC).", "VASP, vdW-DF3-opt2 relaxation, 2 runs (3 atoms, 3 steps): 29 s (200 k-points) and 42 s (512 k-points) on 16 vCPUs (Intel Xeon).", "VASP, vdW-DF3-opt2 single point with band energies (3 atoms, 512 k-points, bands at 392 k-points): 46 s on 16 vCPUs (Intel Xeon).", "Together these used 40 vCPU-minutes."]}}